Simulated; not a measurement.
{"formula": "CsK2Ag3P2", "space_group": "R-3m", "property": "orbital make-up of the electronic states", "method": {"name": "r²SCAN+rVV10, with Löwdin's projections of the states", "program": "our DFT code", "known_error": "In our tests on 61 crystals, our DFT code and VASP agreed within 0.05 eV on a centre and 1 point on a share nine times in ten, but another choice of orbitals often changes a share by 10 to 60% of itself, and typically moves a centre by 0.1 eV, or by 0.3 for an early metal's d and 0.7 for a metal's p."}, "notes": ["Our DFT code projects the states on free atoms' orbitals, made orthogonal by Löwdin's method, and our own script averages over energy, so counts and shares are approximate.", "A shell's centre is the mean energy of the middle 80% of its filled states, over all its element's atoms, and its marks are the means around their 10% and 90% points. Its count includes its share of the bonds, so a formally empty shell has one too.", "Energies are from the valence-band top, and states are counted down to −12 eV, or −17 for Cs 5p, K 3p and P 3p. A shell may have gaps between its marks, so its centre is a mean and needn't be a level. Weight in a distant band can pull a mark far out, and the centre too.", "The shares of the highest filled and the lowest empty state are means over any states that are degenerate with them. Those within 0.3 eV can differ, since a flatter band nearby can outweigh that state.", "The empty d shell of Cs isn't projected on, so the other atoms' shares take in part of that weight.", "These states are calculated without spin–orbit coupling, which would split Cs 5p.", "The remaining notes are on the crystal's structure and ground state.", "The gap in r²SCAN+rVV10 is typically 20 to 30% too narrow, by our tests."], "caution": "Some of these results are doubtful; see the notes after them.", "values": {"filled_shells": {"Cs 5p": {"electrons_per_atom": 6.0, "centre_eV": -9.3, "lower_mark_eV": -9.6, "upper_mark_eV": -9.1}, "K 3p": {"electrons_per_atom": 6.0, "centre_eV": -14.47, "lower_mark_eV": -14.5, "upper_mark_eV": -14.4}, "Ag 4d": {"electrons_per_atom": 9.8, "centre_eV": -4.22, "lower_mark_eV": -5.1, "upper_mark_eV": -3.2}, "P 3p": {"electrons_per_atom": 4.4, "centre_eV": -1.57, "lower_mark_eV": -4.8, "upper_mark_eV": -0.4}}, "shares_within_0.3_eV_of_the_valence_band_top_percent": {"P 3p": 59, "Ag 4d": 22, "the rest": 19}, "shares_within_0.3_eV_of_the_conduction_band_bottom_percent": {"P 3p": 9, "Ag 4d": 1, "the rest": 90}, "shares_of_the_highest_filled_state_percent": {"P 3p": 54, "Ag 4d": 26, "the rest": 21}, "shares_of_the_lowest_empty_state_percent": {"P 3p": 10, "the rest": 90}}, "structure": {"cell": {"a": 5.948, "c": 21.074}, "sites": [["Cs", "3a", 0, 0, 0], ["K", "6c", 0, 0, 0.4072], ["Ag", "9d", 0.5, 0, 0.5], ["P", "6c", 0, 0, 0.2497]], "relaxed_in": "r²SCAN+rVV10", "starting_structure": "a calculated one, made by putting other elements into a structure from the Materials Project or the Crystallography Open Database and relaxing it with the learned potential PET-OMat"}, "ground_state": {"method": "r²SCAN+rVV10", "program": "our DFT code", "energy_above_hull_meV_per_atom": 0, "magnetic_order": "none"}, "notes_on_the_results": {"notes": ["The highest energy at which Cs 5p holds most of the states is −9.01 eV, with no empty range between that and the next filled states. The highest energy at which K 3p holds most of the states is −14.41 eV, and the next band begins 3.85 eV above that.", "The rest of the states lies in shells that aren't named, such as most elements' outer s, or in no orbital, as between the atoms. At the conduction-band bottom it is so large that the named shells are a poor description. Most metals' empty p shells aren't projected on, so their neighbours' counts and shares take in part of that weight."]}, "run_times": {"this_property": ["Our DFT code, r²SCAN+rVV10 single point with density of states (8 atoms, 5×5×5 k-mesh, 11×11×11 k-mesh for the density of states): 24 s on 16 vCPUs (Intel Xeon)."]}}